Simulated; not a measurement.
{"film": "CoSi", "face": "CoSi(100)", "precursor": "Co(acac)3", "co_reactants": ["SiH2I2"], "abbreviations": {"Hacac": "acetylacetone (enol), C5H8O2", "acac": "acetylacetonate, C5H7O2"}, "about": "A calculated cycle of thermal atomic layer deposition (ALD), in growth on one face of the film itself, so it says nothing of nucleation on another material. Its values are calculated, and use a measurement only where they say so. The precursor and the process may never have been tried, and volatility wasn't calculated. * marks an adsorbed species, (g) a gas and (s) a solid. Formulas show which atoms are joined, and no multiple bonds.", "caveat": "In rev-vdW-DF2's tests of this slab with Cl, CO and an adatom, a finer k-mesh than the energies' moved an energy of adsorption by up to 0.008 eV (0.5%), a wider cell (where the site was the same) by 0.005 eV (0.3%), and more held layers by 0.01 eV (0.7%), where the percentages are of those energies' mean size. The clean slab has no moment in rev-vdW-DF2, but r²SCAN+rVV10 has a magnetic state that is 20 meV an atom lower, which isn't used.", "series": ["Thermal ALD on CoSi(100) with SiH2I2, in which the metal's precursor changes", "Thermal ALD on CoSi(100) from Co(acac)3, in which the co-reactant changes", "Thermal ALD from Co(acac)3 and SiH2I2, in which the film or its face changes"], "conditions": "Co(acac)3 at 10 Pa for 2 s, then SiH2I2 at 100 Pa for 10 s, each followed by 5 s in vacuum.", "method": {"slab": "The slab was cut from the crystal at rev-vdW-DF2's lattice (a = 4.419 Å), and is 7.5 Å thick, with its lowest 50% of atoms held and Co and Si outermost. In rev-vdW-DF2 it had the lowest surface energy, by only 1 to 3%, of 29 endings of 6 low-index faces that aren't polar, each in its smallest cell, at chemical potentials midway between those of the film's equilibria with its two neighbouring solids.", "dft": "Plane-wave PAW DFT in our DFT code. Each adsorbed fragment and each step was calculated alone on a slab about 11 to 14 Å wide. Learned potentials proposed poses and paths, and rev-vdW-DF2 gave the structures and the adsorbates' harmonic vibrations. r²SCAN+rVV10, optB88-vdW and RPBE are single points on those. optB88-vdW is close kin to rev-vdW-DF2, so their agreement shows little. RPBE has no dispersion, and can leave a molecule unbound on those structures, which acts as a false barrier to its landing, so its kinetics means little for bulky precursors. r²SCAN+rVV10 would make this slab a magnet, so for states with a moment it ran without spin, and rev-vdW-DF2's change with spin was added. ", "network": "The steps were listed by rule: the loss of each ligand, the scissions of small fragments, chosen transfers of H and of ligands, and the ways to volatile products. A step outside that list may be faster. A metal complex or silane that any of our cycles doses is taken only in the pose in which it lands, even where a step makes it on the face. Some have a form that is lower by 0.2 to about 2 eV, so such a step can be far too slow. A larger ligand breaks down only by the one or two routes that a rough search with the learned potential PET-MAD found easiest, and takes H in one order. That choice matters: for one Ru precursor, adding other cycles' carbon fragments cut the growth 7 to 600 times, and the precursor's own deposition thousands of times.", "rates": "Harmonic transition-state theory, on the adsorbates' own modes less a saddle's lowest, with those under 50 cm⁻¹ raised to that, and ideal gases with their full entropy. There's no tunnelling, and equivalent paths count once. Diffusion and a molecule's landing in its adsorbed state are assumed to have no barrier. An atom joins or leaves a solid, with no barrier, as a bare adatom. On a flat face a lone one usually lies well above the solid, so the last ligand may leave more easily at a real step or island. A metal atom can also do so with one of the face's O, as at a kink, and in a further run with one halogen. Either can give etching, which may or may not be real. Where DFT's layers of a compound film's own elements, or of Al or Zn, gather into islands, atoms also pass straight between those and the solids, which can speed etching as well as growth, though a step's values are a lone adatom's. Other atoms first have to leave theirs.", "simulation": "Our own mean-field rate equations, with 15 sites a nm² and nothing fitted to measurements, ran from the clean face for up to 100 cycles. Residues can go on building up for thousands, so even a growth that isn't marked as still changing may later fall, or stop. By-products never return, one with a metal, Si or B but no C or H leaves no faster than its vapour pressure in that functional allows (where it isn't also a reactant, and the calculated solids and 100 Pa of O2 can make it up; RPBE's is often many powers of ten above the others', and can give false etching), and the face keeps its structure. In a cycle, residues stay on top and block the face, and a solid that their chemical potentials favour is only noted. The precursor was also run by itself, on the steps that all its cycles on this face share, and once more with its metal's carbides, nitrides, oxides and phosphides free to grow and one atomic layer of the film within reach. Any carbon of its own can also become graphite, with no barrier, in a third such run, and in no other. In those three its own O, and its N except on a nitride, are crowded as its other fragments are. No other solid has a surface of its own, so the model can miss the growth of an oxide that ends a real window. The cycles ended sooner only where they repeated exactly, or were very slow to integrate. Any others are marked as still changing if their deposit varied by over 5% plus 0.005 atoms a nm² in the last 30, unless they swing. A swing's mean can depend on the time steps. The metal and each calculated compound of the film's two elements can grow, with no barrier to nucleation or to mixing, though a bare metal atom reaches a compound only through its pure solid, and one atomic layer of the earlier film can react in each cycle, or in the whole of a reactant's run by itself. Many windows rest on that depth. Si or B that nothing takes up stays adsorbed, so its dose limits itself by assumption. Bare foreign adatoms that are under 1e-20 a site name no solid, unless the face also holds islands of them, or bare carbon chains.", "crowding": "A fragment's binding weakens as in DFT's layers of it, or of one with the same two or more atoms other than H, and steeply beyond the densest, which a small cell can make too sharp for a large ligand. Any other, and NH3, is raised by the layer's spreading pressure times its van der Waals footprint, and if it's volatile by at most its binding. Any attraction in DFT's layers is left out, unless single atoms gather into islands. A gas with a calculated vapour pressure counts as volatile above 1e-4 Pa, a sharp switch that can itself start or stop the growth. Only this cycle's own layers lend their curves, so another cycle on this face may crowd the same fragment differently. A molecule that may lie on top of the layer takes almost no room, so one that evaporates slowly can pile up past a layer. A metal complex's saddle is raised as its reactants are, and any other by the mean of its two sides. There are no hydrogen bonds between unlike species, so NH3 and H2O are hindered too much. In 5678 of our rev-vdW-DF2 calculations of a fragment or a saddle in a layer of another, made after this rule was chosen, the mean rise was 0.52 eV, and 0.80 eV by this rule, whose mean error was 0.50 eV (77% of the rises' mean size). 40% of those layers were of O, CO, Cl or F, and 75% on pure metals. A full layer can jam, since a step's products need their whole size in it, which can give a false lack of growth. Growth can be very sensitive to those sizes: making one residue 7% smaller cut one cycle's a hundredfold, and giving fragments that differ only in H their own sizes, in place of one, moved some onsets by over 200 K, in several functionals alike. The model also assumes that H crowds only H, that bare metal atoms crowd only each other, that a co-reactant's own O, N, halogen, Si, B, Al or Zn species crowd only each other (but for O beside a halide or oxide precursor), and that all the rest crowd each other. In DFT's layers those groups do crowd each other. The assumption stands in for a real layer's defects and for reactions on top of it, so the groups' amounts can add up to more than a real face holds. One further run has a single group. Where a layer was calculated in two cells, and its lone fragment binds more strongly in the wider one than in the narrower, that gain is left out, as is any smaller repulsion."}, "checks_against_measurements": ["This model missed our pass mark against published processes (70% of each outcome right, and temperatures within 50 K, better than guessing their median and 75% in order). So did an earlier version, whose cases guided its changes. It ran at its own doses, on flat faces, and is fitted to no case, but wasn't built blind to any. Growth counted, self-limited or not, at any temperature that the paper tried, unless one foreign solid stayed favoured. The figures are rev-vdW-DF2's. Its new cases are too few for a pass. Of 6 processes that grew the metal, it grew it in 3, but all of those are just old cases with one more dose. In 6 that grew an oxide or a nitride, it grew no metal, but nothing else either. For 7 precursors, its temperatures of decomposition were a mean 219 K from the published ones (42% of the absolute temperature; +162 K with its sign), or 120 K (23%; +40 K) if their carbon can become graphite, against 85 K for guessing their median. Many of the published ones are only upper bounds, and one is disputed. On the old cases, which are no test of the changes, it grew the metal in 19 of the 24 that did (RPBE in 4, and rev-vdW-DF2 in 2 if every adsorbate crowds every other), and wrongly in 3 of the 11 that didn't. It was off by 78 K (16%; +58 K) in 18 lowest reported temperatures of growth, against 47 K for guessing, and by 267 K (50%; +255 K) in 8 of decomposition, or 126 K (24%; +37 K) with graphite, against 86 K. Temperatures outside 50 to 650 °C count as those ends, and without graphite 9 of the 15 precursors didn't decompose below 650 °C. Most of the processes that grew the metal burn the ligands of Ru, Rh or Ir, and none confirms the model's growth from a chloride, or of a silicide or an aluminide.", "Against the tabulated enthalpies of 26 whole reactions of 12 precursors (halides, carbonyls and RuO₄), for each molecule of precursor, the mean absolute error was 1.57 eV (47% of the mean size) in rev-vdW-DF2, 1.59 (47%) in r²SCAN+rVV10, 1.94 (57%) in optB88-vdW and 1.76 (52%) in RPBE. Every one was too far uphill in every method, so the methods' spread doesn't show this error. VASP repeated three of them in all but RPBE, and was a further 0.05 to 0.36 eV uphill (2% to 13% of the error). In rev-vdW-DF2, 93 differences between them of over 0.3 eV (5.1 on average) were 15% off, and 95% had the right sign. So rev-vdW-DF2 missed our pass mark (0.5 eV and 15%). For 3 that burn two precursors' ligands, the mean absolute error was 5.53 eV (8.9% of the mean size) in rev-vdW-DF2, 4.46 (7.1%) in r²SCAN+rVV10, 5.67 (9.1%) in optB88-vdW and 4.88 (7.8%) in RPBE. So rev-vdW-DF2 missed our pass mark (the same).", "Against 15 barriers of small molecules on Ru, Rh, Ir and NiAl, derived from measurements (three are those of functionals that match molecular beams, one of them RPBE), the mean absolute error was 0.41 eV (46% of the mean size) in rev-vdW-DF2, 0.50 (55%) in r²SCAN+rVV10, 0.35 (39%) in optB88-vdW and 0.16 (18%) in RPBE. On average rev-vdW-DF2 put the 7 from the gas 0.56 eV (77%) too low, the 5 splittings on the surface 0.29 eV (31%) too low and the 3 recombinations 0.28 eV (22%) too high. In rev-vdW-DF2, 29 differences between them of over 0.2 eV (0.87 on average) were 58% off, and 86% had the right sign. So rev-vdW-DF2 missed our pass mark (0.2 eV and 25%, with differences under 50% off and 85% right in sign). RPBE met it. Trends between faces are barely tested. No measured case had a halogen, a precursor or a large ligand, or was on Mo or a silicide.", "Against 9 binding energies of H, O and small molecules on Ru, Rh and Ir, derived from measurements, the mean absolute error was 0.33 eV (29% of the mean size) in rev-vdW-DF2, 0.49 (43%) in r²SCAN+rVV10, 0.33 (29%) in optB88-vdW and 0.29 (25%) in RPBE. In rev-vdW-DF2, all of them were too strong. RPBE's error is mostly that of NH₃ and two alkanes, which it binds too weakly or not at all. In rev-vdW-DF2, 7 differences between them of over 0.2 eV (0.61 on average) were 25% off, and 100% had the right sign. So rev-vdW-DF2 missed our pass mark (0.2 eV and 25%, with differences under 50% off and 85% right in sign). Trends between faces are barely tested. No measured case had a halogen, a precursor or a large ligand, or was on Mo or a compound."], "this_network": {"fragments": 85, "steps": {"with a saddle": 120, "with no saddle on their lowest proposed path": 2, "with an estimated top": 2, "dropped, since a fragment of theirs falls apart by itself": 2}, "layers": 16}, "how_steps_are_given": "Each functional's list is the reaction energy and the barrier (electronic, in eV), and log10 of the rate constant per second at 200, 300 and 400 °C. All are for the bare face, and count from reactants that lie apart, so crowding changes them. A rate is the constant times each reactant's coverage, and a landing's is for one site at its dose's pressure. The bonds and the prefactor are rev-vdW-DF2's, and the prefactor goes with the electronic barrier at 300 °C. The lists of fastest steps rank only scissions, chosen transfers and desorption, and not additions or most other reverse steps, which may be faster.", "cycle": {"simulation": "rev-vdW-DF2's at 500 °C", "outcome": "self-limited growth, off the film's composition, with solid C favoured", "its last cycle's balance for each Co atom, to two figures, without traces but with side reactions, which an endless supply of gas can make huge": "Co(acac)3(g) + 7600 SiH2I2(g) → CoSi2(s) + 7600 SiI2(g) + 0.2 CO2(g) + 4.6 C2H2(g) + 5.6 CO(g) + 7600 H2(g) + 0.66 I2(g) + 2.7 I(g)", "route": "One closed route along that cycle's net flows, for one unit of CoSi2. Others run beside it, so its net reaction needn't be the balance.", "net": {"reaction": "Co(acac)3(g) + 9/2 SiH2I2(g) → CoSi2(s) + 5/2 SiI2(g) + 9/2 C2H2(g) + 6 CO(g) + 21/2 H2(g) + 4 I(g)", "electronic energy, and free energy at 200, 300 and 400 °C with each gas at 1 bar, in eV": {"rev-vdW-DF2": [29.31, 12.48, 9.46, 6.43], "r²SCAN+rVV10": [32.35, 15.52, 12.51, 9.48], "optB88-vdW": [29.09, 12.26, 9.24, 6.21], "RPBE": [25.91, 9.07, 6.06, 3.03]}, "agreement": "The functionals agree on the sign at 300 °C, where they differ by up to 6.45 eV, or 69% of its mean size.", "by_other_methods": {"about": "Enthalpy at 298 K, partly from measurement. The gases and the solid's free atoms are in each method, in Gaussians, with rev-vdW-DF2's vibrations. The atoms condense by their elements' measured enthalpies of sublimation (CRC Handbook, 2000), and a compound forms from its elements in rev-vdW-DF2. It has no spin–orbit coupling, whose lowering of a heavy atom would put deposition further downhill. No rate or simulation uses it. Against the tabulated enthalpies of 12 reductions of gaseous halides and oxides by H₂, the mean absolute error was 0.46 eV (20% of the mean size) in ωB97M-V, 0.55 (23%) in ωB97M(2) and 0.35 (15%) in CCSD(T). So ωB97M-V missed our pass mark (0.5 eV and 15%). On the 26 reactions by which the slabs' methods were checked, the mean absolute error was 0.72 eV (21% of the mean size) in ωB97M-V, 0.85 (25%) in ωB97M(2) and 0.32 (9.4%) in CCSD(T). On the 3 that burn ligands, the mean absolute error was 1.68 eV (2.7% of the mean size) in ωB97M-V, 1.68 (2.7%) in ωB97M(2) and 0.32 (2.1%) in CCSD(T) (on the 1 that gave a value). No scored case had Rh or Ir. The double hybrid ωB97M(2) can break down on Ni and Co complexes: it gives 4.0 eV for Ni(CO)4 → Ni + 4 CO, over twice CCSD(T)'s 1.9. No scored case had Co.", "enthalpy_at_25_°C_eV": {"ωB97M-V": 24.92, "ωB97M(2)": 25.85}}}, "doses": [{"dose": "Co(acac)3", "sum": "Co(acac)3(g) + 2 Si* → CoSi2(s) + 6 CO(g) + 21/2 H2(g) + 9/2 C2*", "steps": [{"step": "Co(acac)3(g) → Co(acac)3*", "rev-vdW-DF2": [-2.16, 0.0, 3.6, 3.6, 3.6], "r²SCAN+rVV10": [-2.54, 0.0, 3.6, 3.6, 3.6], "optB88-vdW": [-2.31, 0.0, 3.6, 3.6, 3.6], "RPBE": [0.79, 0.79, -13.1, -11.6, -10.5]}, {"step": "Co(acac)3* → Co(acac)2* + acac*", "note": "Its lowest proposed path only rose, with no saddle, so the barrier is a lower bound for that path.", "rev-vdW-DF2": [-1.73, 0.87, 4.6, 6.2, 7.3], "r²SCAN+rVV10": [-1.53, 1.0, 3.2, 4.8], "optB88-vdW": [-1.61, 0.84, 5.0, 6.5, 7.6], "RPBE": [-1.17, 0.48, 8.8, 9.6, 10.3], "log10_prefactor": 13.9}, {"step": "Co(acac)2* → Co(acac)* + acac*", "note": "Its top is the highest of several saddles.", "rev-vdW-DF2": [-0.65, 6.2, 7.6, 8.6], "r²SCAN+rVV10": [-0.54, 4.1, 5.8, 7.1], "optB88-vdW": [-0.44, 0.79, 6.0, 7.4, 8.4], "RPBE": [-0.45, 0.57, 8.4, 9.4, 10.1], "bonds_at_the_saddle": "Co–O 1.94 Å", "log10_prefactor": 14.4}, {"step": "Co(acac)* → Co(CH3C(O)CHC(CH2)O)* + H*", "rev-vdW-DF2": [0.19, 0.84, 4.6, 6.0, 7.0], "r²SCAN+rVV10": [0.05, 5.4, 6.7, 7.5], "optB88-vdW": [0.21, 0.94, 3.5, 5.1, 6.2], "RPBE": [0.17, 0.91, 3.9, 5.4, 6.5], "bonds_at_the_saddle": "C–H 1.56 Å", "log10_prefactor": 13.4}, {"step": "Co(CH3C(O)CHC(CH2)O)* → Co* + CH3C(O)CHC(CH2)O*", "note": "Its top is the highest of several saddles.", "rev-vdW-DF2": [0.41, 1.26, 0.2, 2.5, 4.1], "r²SCAN+rVV10": [0.66, -1.8, 0.9, 2.8], "optB88-vdW": [0.38, 1.21, 0.7, 2.9, 4.5], "RPBE": [0.42, 1.16, 1.2, 3.4, 4.9], "bonds_at_the_saddle": "Co–O 2.04 Å", "log10_prefactor": 13.6}, {"step": "acac* → CH3C(O)CHC(CH2)O* + H*", "times": "2", "rev-vdW-DF2": [0.12, 0.68, 6.4, 7.5, 8.3], "r²SCAN+rVV10": [0.13, 0.69, 6.2, 7.4, 8.2], "optB88-vdW": [0.09, 0.71, 6.0, 7.2, 8.0], "RPBE": [0.13, 0.69, 6.3, 7.4, 8.2], "bonds_at_the_saddle": "C–H 1.59 Å", "log10_prefactor": 13.5}, {"step": "CH3C(O)CHC(CH2)O* → CH3CCHC(CH2)O* + O*", "times": "3", "rev-vdW-DF2": [0.04, 1.34, -0.7, 1.7, 3.4], "r²SCAN+rVV10": [0.09, 1.43, -1.6, 0.9, 2.7], "optB88-vdW": [0.05, 1.38, -1.1, 1.3, 3.1], "RPBE": [0.27, 1.45, -1.9, 0.7, 2.5], "bonds_at_the_saddle": "C–O 1.98 Å", "log10_prefactor": 13.5}, {"step": "CH3CCHC(CH2)O* → CH3CCHCCH2* + O*", "times": "3", "rev-vdW-DF2": [-0.41, 0.87, 3.6, 5.2, 6.3], "r²SCAN+rVV10": [-0.64, 0.83, 4.1, 5.6, 6.6], "optB88-vdW": [-0.36, 0.91, 3.2, 4.9, 6.0], "RPBE": [-0.29, 1.15, 0.6, 2.7, 4.2], "bonds_at_the_saddle": "C–O 1.98 Å", "log10_prefactor": 12.9}, {"step": "CH3CCHCCH2* → CH3CCHCCH* + H*", "times": "3", "rev-vdW-DF2": [-0.08, 0.29, 10.8, 11.2, 11.5], "r²SCAN+rVV10": [-0.09, 0.31, 10.7, 11.1, 11.4], "optB88-vdW": [-0.06, 0.34, 10.4, 10.9, 11.2], "RPBE": [-0.07, 0.31, 10.7, 11.1, 11.4], "bonds_at_the_saddle": "C–H 1.61 Å", "log10_prefactor": 13.8}, {"step": "CH3CCHCCH* → CH2CCHCCH* + H*", "times": "3", "rev-vdW-DF2": [0.55, 0.9, 4.4, 5.9, 6.9], "r²SCAN+rVV10": [0.58, 0.93, 4.1, 5.6, 6.7], "optB88-vdW": [0.54, 0.93, 4.1, 5.7, 6.8], "RPBE": [0.65, 1.03, 3.1, 4.8, 6.0], "bonds_at_the_saddle": "C–H 1.84 Å", "log10_prefactor": 13.8}, {"step": "CH2CCHCCH* → CH2CCHC* + CH*", "times": "3", "rev-vdW-DF2": [0.71, 1.63, -3.7, -0.7, 1.4], "r²SCAN+rVV10": [0.66, 1.76, -5.0, -1.9, 0.4], "optB88-vdW": [0.7, 1.63, -3.7, -0.7, 1.4], "RPBE": [0.8, 1.75, -5.0, -1.8, 0.4], "bonds_at_the_saddle": "C–C 2.13 Å", "log10_prefactor": 13.6}, {"step": "CH2CCHC* → CH2CCC* + H*", "times": "3", "rev-vdW-DF2": [0.64, 1.16, 2.1, 4.0, 5.4], "r²SCAN+rVV10": [0.57, 1.14, 2.4, 4.3, 5.6], "optB88-vdW": [0.7, 1.24, 1.3, 3.4, 4.9], "RPBE": [0.78, 1.36, 0.0, 2.3, 4.0], "bonds_at_the_saddle": "C–H 1.81 Å", "log10_prefactor": 14.3}, {"step": "CH2CCC* → CH2C* + C2*", "times": "3", "rev-vdW-DF2": [0.65, 1.21, 0.8, 3.0, 4.5], "r²SCAN+rVV10": [0.55, 1.18, 1.1, 3.2, 4.7], "optB88-vdW": [0.63, 1.23, 0.6, 2.8, 4.4], "RPBE": [0.63, 1.29, 0.0, 2.3, 3.9], "bonds_at_the_saddle": "C–C 2.05 Å", "log10_prefactor": 13.6}, {"step": "CH2C* → CHC* + H*", "times": "3", "rev-vdW-DF2": [0.65, 0.84, 5.5, 6.8, 7.7], "r²SCAN+rVV10": [0.64, 0.85, 5.3, 6.6, 7.6], "optB88-vdW": [0.62, 0.92, 4.5, 6.0, 7.1], "RPBE": [0.52, 1.0, 3.7, 5.4, 6.5], "bonds_at_the_saddle": "C–H 1.78 Å", "log10_prefactor": 14.1}, {"step": "CHC* → C2* + H*", "times": "3", "rev-vdW-DF2": [0.45, 0.83, 5.3, 6.6, 7.5], "r²SCAN+rVV10": [0.34, 0.72, 6.4, 7.6, 8.4], "optB88-vdW": [0.58, 1.0, 3.5, 5.1, 6.3], "RPBE": [0.64, 1.08, 2.6, 4.4, 5.7], "bonds_at_the_saddle": "C–H 1.66 Å", "log10_prefactor": 13.9}, {"step": "C2* → 2 C*", "times": "3/2", "rev-vdW-DF2": [1.18, 2.15, -9.6, -5.6, -2.9], "r²SCAN+rVV10": [1.43, 2.37, -11.9, -7.6, -4.5], "optB88-vdW": [1.04, 2.1, -9.0, -5.2, -2.5], "RPBE": [1.65, 2.48, -13.2, -8.6, -5.4], "bonds_at_the_saddle": "C–C 2.12 Å", "log10_prefactor": 13.3}, {"step": "CH* + O* → HCO*", "times": "3", "rev-vdW-DF2": [0.41, 1.23, 0.2, 2.5, 4.1], "r²SCAN+rVV10": [0.56, 1.32, -0.8, 1.6, 3.3], "optB88-vdW": [0.47, 1.32, -0.8, 1.6, 3.3], "RPBE": [0.11, 1.05, 2.1, 4.0, 5.4], "bonds_at_the_saddle": "C–O 1.89 Å", "log10_prefactor": 13.3}, {"step": "HCO* → CO* + H*", "times": "3", "rev-vdW-DF2": [-0.78, 0.49, 8.7, 9.6, 10.2], "r²SCAN+rVV10": [-0.82, 0.61, 7.5, 8.6, 9.4], "optB88-vdW": [0.47, 9.0, 9.8, 10.4], "RPBE": [-0.9, 0.36, 10.1, 10.7, 11.2], "bonds_at_the_saddle": "C–H 1.13 Å", "log10_prefactor": 13.9}, {"step": "C* + O* → CO*", "times": "3", "rev-vdW-DF2": [-1.45, 1.29, -0.3, 2.1, 3.7], "r²SCAN+rVV10": [-1.52, 1.33, -0.7, 1.8, 3.5], "optB88-vdW": [-1.36, 1.43, -1.8, 0.9, 2.7], "RPBE": [-2.04, 0.99, 2.9, 4.7, 6.0], "bonds_at_the_saddle": "C–O 1.86 Å", "log10_prefactor": 13.4}, {"step": "CO* → CO(g)", "times": "6", "rev-vdW-DF2": [2.08, 2.08, -5.6, -1.9, 0.6], "r²SCAN+rVV10": [2.26, 2.26, -7.5, -3.5, -0.7], "optB88-vdW": [2.04, 2.04, -5.2, -1.6, 0.9], "RPBE": [1.72, 1.72, -1.7, 1.3, 3.4], "log10_prefactor": 16.4}, {"step": "2 H* → H2*", "times": "21/2", "rev-vdW-DF2": [-0.21, 0.22, 11.6, 12.0, 12.3], "r²SCAN+rVV10": [-0.26, 0.16, 12.2, 12.5, 12.7], "optB88-vdW": [-0.2, 0.26, 11.1, 11.6, 11.9], "RPBE": [-0.21, 0.26, 11.1, 11.6, 11.9], "bonds_at_the_saddle": "H–H 1.97 Å", "log10_prefactor": 13.9}, {"step": "H2* → H2(g)", "times": "21/2", "rev-vdW-DF2": [0.66, 0.66, 8.5, 9.6, 10.3], "r²SCAN+rVV10": [0.83, 0.83, 6.6, 8.0, 9.0], "optB88-vdW": [0.59, 0.59, 9.2, 10.2, 10.8], "RPBE": [0.44, 0.44, 10.8, 11.5, 11.9], "log10_prefactor": 15.3}, {"step": "Co* → Co(s)", "note": "r²SCAN+rVV10's energy is left out, since the adatom's borrowed change with spin wouldn't cancel against the solid's own. That functional's simulation still uses it.", "reaction_energy_eV": {"rev-vdW-DF2": -1.12, "optB88-vdW": -1.08, "RPBE": -0.96}}, {"step": "1/2 Co(s) + Si* → 1/2 CoSi2(s)", "times": "2", "reaction_energy_eV": {"rev-vdW-DF2": -0.59, "r²SCAN+rVV10": -0.55, "optB88-vdW": -0.58, "RPBE": -0.57}}]}, {"dose": "SiH2I2", "sum": "9/2 SiH2I2(g) + 9/2 C2* → 5/2 SiI2(g) + 9/2 C2H2(g) + 4 I(g) + 2 Si*", "steps": [{"step": "SiH2I2(g) → SiH2I2*", "times": "9/2", "rev-vdW-DF2": [-2.5, 0.0, 4.7, 4.6, 4.6], "r²SCAN+rVV10": [-2.73, 0.0, 4.7, 4.6, 4.6], "optB88-vdW": [-2.39, 0.0, 4.7, 4.6, 4.6], "RPBE": [0.0, 4.7, 4.6, 4.6]}, {"step": "SiH2I2* → SiHI2* + H*, with no saddle by assumption", "times": "9/2", "note": "Many starts of SiH2I2* fell apart as they relaxed on the learned potential PET-MAD, so the simulation lets it split and rejoin with no saddle, beside any path that has one. DFT didn't test that.", "reaction_energy_eV": {"rev-vdW-DF2": -0.23, "r²SCAN+rVV10": -0.28, "optB88-vdW": -0.1, "RPBE": -0.15}}, {"step": "SiHI2* → SiI2* + H*", "times": "9/2", "rev-vdW-DF2": [-0.05, 0.02, 13.0, 13.0, 13.1], "r²SCAN+rVV10": [0.01, 0.05, 12.7, 12.8, 12.9], "optB88-vdW": [-0.08, 0.03, 13.0, 13.0, 13.0], "RPBE": [-0.06, 0.03, 12.9, 12.9, 13.0], "bonds_at_the_saddle": "Si–H 2.20 Å", "log10_prefactor": 13.2}, {"step": "SiI2* → SiI* + I*", "times": "2", "rev-vdW-DF2": [0.05, 0.17, 10.7, 11.0, 11.2], "r²SCAN+rVV10": [0.06, 0.26, 9.7, 10.2, 10.5], "optB88-vdW": [0.02, 0.14, 11.0, 11.3, 11.5], "RPBE": [-0.04, 0.17, 10.7, 11.0, 11.2], "bonds_at_the_saddle": "Si–I 3.30 Å", "log10_prefactor": 12.5}, {"step": "SiI2* → SiI2(g)", "times": "5/2", "rev-vdW-DF2": [3.59, 3.59, -20.0, -13.5, -9.0], "r²SCAN+rVV10": [4.02, 4.02, -24.5, -17.3, -12.2], "optB88-vdW": [3.42, 3.42, -18.2, -12.1, -7.8], "RPBE": [2.39, 2.39, -7.3, -3.0, -0.1], "log10_prefactor": 18.1}, {"step": "SiI* → Si* + I*", "times": "2", "rev-vdW-DF2": [0.16, 0.19, 10.3, 10.7, 10.9], "r²SCAN+rVV10": [0.12, 0.2, 10.2, 10.6, 10.8], "optB88-vdW": [0.15, 0.16, 10.6, 10.9, 11.1], "RPBE": [0.1, 0.16, 10.6, 10.9, 11.1], "bonds_at_the_saddle": "Si–I 4.33 Å", "log10_prefactor": 12.3}, {"step": "C2* + H* → CHC*", "times": "9/2", "rev-vdW-DF2": [-0.45, 0.38, 9.4, 10.1, 10.6], "r²SCAN+rVV10": [-0.34, 0.38, 9.4, 10.1, 10.6], "optB88-vdW": [-0.58, 0.42, 9.0, 9.8, 10.3], "RPBE": [-0.64, 0.43, 8.8, 9.6, 10.2], "bonds_at_the_saddle": "C–H 1.66 Å", "log10_prefactor": 13.4}, {"step": "CHC* + H* → C2H2*", "times": "9/2", "rev-vdW-DF2": [-0.6, 0.18, 10.6, 10.9, 11.1], "r²SCAN+rVV10": [-0.57, 0.17, 10.8, 11.1, 11.3], "optB88-vdW": [-0.53, 0.3, 9.3, 9.9, 10.3], "RPBE": [-0.45, 0.52, 7.1, 8.0, 8.7], "bonds_at_the_saddle": "C–H 1.78 Å", "log10_prefactor": 12.5}, {"step": "C2H2* → C2H2(g)", "times": "9/2", "rev-vdW-DF2": [2.07, 2.07, -4.1, -0.4, 2.2], "r²SCAN+rVV10": [2.26, 2.26, -6.2, -2.1, 0.7], "optB88-vdW": [1.93, 1.93, -2.7, 0.8, 3.2], "RPBE": [1.34, 1.34, 3.7, 6.0, 7.7], "log10_prefactor": 17.8}, {"step": "I* → I(g)", "times": "4", "rev-vdW-DF2": [2.7, 2.7, -14.5, -9.5, -6.1], "r²SCAN+rVV10": [2.79, 2.79, -15.4, -10.3, -6.7], "optB88-vdW": [2.69, 2.69, -14.3, -9.4, -6.0], "RPBE": [2.19, 2.19, -9.0, -5.0, -2.2], "log10_prefactor": 14.3}]}]}, "competing_reactions": {"fastest_steps_of_each_reactant_and_ligand": {"Co(acac)3*": [{"step": "Co(acac)3* → Co(CH3C(O)CHC(CH2)O)(acac)2* + H*", "rev-vdW-DF2": [0.73, 5.4, 6.5, 7.3], "r²SCAN+rVV10": [-1.03, 0.72, 5.5, 6.6, 7.4], "optB88-vdW": [-1.14, 0.82, 4.4, 5.7, 6.6], "RPBE": [-0.15, 1.01, 2.4, 4.1, 5.2], "bonds_at_the_saddle": "C–H 1.65 Å", "log10_prefactor": 12.9}, {"step": "Co(acac)3* → Co(acac)2* + acac*", "values": "as above"}, {"step": "Co(acac)3* + H* → Co(acac)2* + Hacac*", "note": "Its top is the highest of several saddles.", "rev-vdW-DF2": [0.96, 3.6, 5.3, 6.5], "r²SCAN+rVV10": [-1.13, 1.09, 2.2, 4.1, 5.5], "optB88-vdW": [-1.31, 1.02, 2.9, 4.8, 6.0], "RPBE": [-0.98, 1.01, 3.0, 4.8, 6.1], "bonds_at_the_saddle": "Co–O 1.96 Å, O–H 1.29 Å", "log10_prefactor": 13.7}, {"step": "Co(acac)3* → Co(acac)3(g)", "rev-vdW-DF2": [2.16, 2.16, -1.8, 2.3, 5.1], "r²SCAN+rVV10": [2.54, 2.54, -5.9, -1.1, 2.2], "optB88-vdW": [2.31, 2.31, -3.4, 0.9, 3.9], "RPBE": [-0.79, 0.0, 13.0, 13.1, 13.1], "log10_prefactor": 21.3}], "SiH2I2*": [{"step": "SiH2I2* → SiHI2* + H*, with no saddle by assumption", "values": "as above"}, {"step": "SiH2I2* → SiH2I* + I*", "rev-vdW-DF2": [-0.47, 0.1, 11.1, 11.3, 11.4], "r²SCAN+rVV10": [-0.58, 0.14, 10.7, 11.0, 11.2], "optB88-vdW": [-0.39, 0.09, 11.2, 11.4, 11.5], "RPBE": [-0.49, 0.12, 10.9, 11.1, 11.3], "bonds_at_the_saddle": "I–Si 3.36 Å", "log10_prefactor": 12.2}, {"step": "SiH2I2* → SiHI2* + H*", "rev-vdW-DF2": [-0.23, 0.61, 6.7, 7.8, 8.6], "r²SCAN+rVV10": [-0.28, 0.73, 5.3, 6.7, 7.6], "optB88-vdW": [-0.1, 0.56, 7.2, 8.2, 8.9], "RPBE": [-0.15, 0.61, 6.6, 7.7, 8.5], "bonds_at_the_saddle": "Si–H 2.95 Å", "log10_prefactor": 13.1}, {"step": "SiH2I2* → SiH2I2(g)", "rev-vdW-DF2": [2.5, 2.5, -9.2, -4.6, -1.5], "r²SCAN+rVV10": [2.73, 2.73, -11.6, -6.7, -3.2], "optB88-vdW": [2.39, 2.39, -8.0, -3.7, -0.7], "RPBE": [4.5, 6.6, 8.1], "log10_prefactor": 17.3}], "acac*": [{"step": "acac* → CH3C(O)CHC(CH2)O* + H*", "values": "as above"}, {"step": "acac* → CH3CCHC(CH3)O* + O*", "rev-vdW-DF2": [-0.05, 0.83, 3.6, 5.1, 6.2], "r²SCAN+rVV10": [-0.11, 0.86, 3.3, 4.8, 5.9], "optB88-vdW": [-0.04, 0.85, 3.4, 4.9, 6.0], "RPBE": [0.26, 1.07, 1.1, 3.0, 4.4], "bonds_at_the_saddle": "C–O 2.10 Å", "log10_prefactor": 12.4}]}, "the_precursor_alone": {"about": "One dose and purge of the precursor on the clean face at 400 °C, in rev-vdW-DF2's simulation.", "gases_given_off_less_taken_up_per_nm2": {"H2(g)": 8.1, "CO(g)": 1.3, "CO2(g)": 1.1, "Co(acac)3(g)": -0.78, "H2O(g)": 0.068, "C2H2(g)": 0.0086}, "left_on_each_nm2": {"C2*": 4.6, "O*": 1.0}, "one_of_its_routes": "CoSi(s) + Co(acac)3(g) → Co2Si(s) + 3 CO2(g) + 21/2 H2(g) + 6 C2*", "steps": [{"step": "Co(acac)3(g) → Co(acac)3*", "values": "as above"}, {"step": "Co(acac)3* → Co(acac)2* + acac*", "values": "as above"}, {"step": "Co(acac)2* → Co(acac)* + acac*", "values": "as above"}, {"step": "Co(acac)* → Co(CH3C(O)CHC(CH2)O)* + H*", "values": "as above"}, {"step": "Co(CH3C(O)CHC(CH2)O)* → Co* + CH3C(O)CHC(CH2)O*", "values": "as above"}, {"step": "acac* → CH3C(O)CHC(CH2)O* + H*", "times": "2", "values": "as above"}, {"step": "CH3C(O)CHC(CH2)O* → CH3CCHC(CH2)O* + O*", "times": "3", "values": "as above"}, {"step": "CH3CCHC(CH2)O* → CH3CCHCCH2* + O*", "times": "3", "values": "as above"}, {"step": "CH3CCHCCH2* → CH3CCHCCH* + H*", "times": "3", "values": "as above"}, {"step": "CH3CCHCCH* → CH2CCHCCH* + H*", "times": "3", "values": "as above"}, {"step": "CH2CCHCCH* → CH2CCHC* + CH*", "times": "3", "values": "as above"}, {"step": "CH2CCHC* → CH2CCC* + H*", "times": "3", "values": "as above"}, {"step": "CH2CCC* → CH2C* + C2*", "times": "3", "values": "as above"}, {"step": "CH2C* → CHC* + H*", "times": "3", "values": "as above"}, {"step": "CHC* → C2* + H*", "times": "3", "values": "as above"}, {"step": "CH* + O* → HCO*", "times": "3", "values": "as above"}, {"step": "HCO* → CO* + H*", "times": "3", "values": "as above"}, {"step": "CO* + O* → CO2*", "times": "3", "rev-vdW-DF2": [1.19, 1.52, -3.0, -0.2, 1.8], "r²SCAN+rVV10": [1.27, 1.61, -4.0, -1.0, 1.1], "optB88-vdW": [1.26, 1.53, -3.2, -0.3, 1.7], "RPBE": [1.09, 1.42, -1.9, 0.7, 2.5], "bonds_at_the_saddle": "O–C 1.83 Å", "log10_prefactor": 13.2}, {"step": "CO2* → CO2(g)", "times": "3", "rev-vdW-DF2": [0.58, 0.58, 10.1, 11.1, 11.8], "r²SCAN+rVV10": [0.7, 0.7, 8.7, 10.0, 10.8], "optB88-vdW": [0.6, 0.6, 9.8, 10.9, 11.6], "RPBE": [-0.02, 0.0, 13.0, 13.1, 13.1], "log10_prefactor": 16.1}, {"step": "2 H* → H2*", "times": "21/2", "values": "as above"}, {"step": "H2* → H2(g)", "times": "21/2", "values": "as above"}, {"step": "Co* → Co(s)", "values": "as above"}, {"step": "2 CoSi(s) → Co2Si(s) + Si*", "reaction_energy_eV": {"rev-vdW-DF2": 0.94, "r²SCAN+rVV10": 0.9, "optB88-vdW": 0.84, "RPBE": 0.96}}, {"step": "Co(s) + Si* → CoSi(s)", "reaction_energy_eV": {"rev-vdW-DF2": -1.09, "r²SCAN+rVV10": -0.94, "optB88-vdW": -1.0, "RPBE": -1.05}}]}, "by_thermodynamics": {"about": "Each reactant's most favourable overall reaction by itself or with the film, whatever its rate, among the calculated solids and this network's gases, by rev-vdW-DF2's free energy at 300 °C.", "Co(acac)3": {"reaction": "7 CoSi(s) + Co(acac)3(g) → 4 Co2Si(s) + 3 SiO2(s) + 39/4 C(s) + 21/4 CH4(g)", "electronic energy, and free energy at 200, 300 and 400 °C with each gas at 1 bar, in eV": {"rev-vdW-DF2": [-14.93, -17.24, -17.64, -18.03], "r²SCAN+rVV10": [-16.03, -18.34, -18.74, -19.12], "optB88-vdW": [-16.03, -18.34, -18.74, -19.13], "RPBE": [-13.02, -15.33, -15.73, -16.12]}, "agreement": "The functionals agree on the sign at 300 °C, where they differ by up to 3.01 eV, or 17% of its mean size."}, "SiH2I2": {"reaction": "1/2 CoSi(s) + SiH2I2(g) → 1/2 CoSi2(s) + 1/2 SiI4(g) + H2(g)", "electronic energy, and free energy at 200, 300 and 400 °C with each gas at 1 bar, in eV": {"rev-vdW-DF2": [-0.2, -0.38, -0.41, -0.44], "r²SCAN+rVV10": [-0.19, -0.37, -0.4, -0.43], "optB88-vdW": [-0.16, -0.34, -0.37, -0.41], "RPBE": [-0.01, -0.19, -0.22, -0.25]}, "agreement": "The functionals agree on the sign at 300 °C, where they differ by up to 0.19 eV, or 54% of its mean size."}}, "decomposition_in_the_gas": {"method": "Single points in Gaussian bases in our DFT code, on PBE0-D3(BJ) structures, for the single steps that a search with the learned potential OrbMol-v2 found likeliest. Saddles have transition-state theory's rates, and bonds that break without one a ceiling, from rejoining at every collision. The rates are for 10 Pa of the vapour in 100 Pa of N2, and are forward ones alone, so less is lost where the products rejoin. Surfaces, chains and routes of several steps aren't counted, and can be far faster. Against 5 measured rates of silanes' and aluminium alkyls' eliminations at high pressure, the rates were off by a mean factor of 18.1 in ωB97M-V, 19.8 in PBE0-D3(BJ) and 86.0 in r²SCAN-D4. As free-energy barriers, in ωB97M-V, 8 differences between them of over 0.2 eV (0.68 on average) were 29% off, and 100% had the right sign. So ωB97M-V missed our pass mark (tenfold, with differences under 50% off and 85% right in sign). No transition metal's rate was checked, nor the slowing at low pressure. These rates aren't in the simulation.", "Co(acac)3": {"fastest_at_400_°C": "Co(acac)3 → Co(acac)2 + acac", "doubts": ["Some of these results are doubtful; see the notes after them."], "log10 of a ceiling on the calculated channels' forward rate per second at 200, 300 and 400 °C": {"ωB97M-V": [3.7, 6.5, 6.8], "PBE0-D3(BJ)": [6.1, 6.8, 6.8], "r²SCAN-D4": [-4.1, 0.7, 4.1], "ωB97M(2)": [-4.9, 0.1, 3.5]}, "notes_on_the_results": {"doubts": ["The fastest channel, Co(acac)3 → Co(acac)2 + acac, needs a change of spin, so its real rate may be lower by many powers of ten."]}}, "SiH2I2": {"fastest_at_400_°C": "SiH2I2 → SiHI + HI", "log10 of the calculated channels' forward rate per second at 200, 300 and 400 °C": {"ωB97M-V": [-13.2, -8.7, -5.7], "PBE0-D3(BJ)": [-14.2, -9.5, -6.2], "r²SCAN-D4": [-14.1, -9.3, -6.1], "ωB97M(2)": [-13.8, -9.3, -6.1], "CCSD(T)": [-13.5, -9.0, -5.8]}}}}, "simulated_growth": {"about": "Simulated every 25 °C. Growth is the metal's atoms a nm² in the last cycle, and counts from 0.15. It's unlimited, as in chemical vapour deposition, if it's over 30 or if a dose of the precursor by itself still deposits over a quarter as much after 200 to 1,900 s of it, on the shared steps, which lack any traps or routes that this cycle's add. That deposit may then still be changing, by tenfold or more. What one reactant deposits otherwise is named at about that share, and etching is a net loss of the metal. Such rates assume an endless supply of gas. Self-limited growth needn't be saturated, since the cycle may clear the residues that stop a reactant by itself. A window is where growth is self-limited, the metal's share of the deposit is within 9 at.% of the film's, the precursor doesn't go on depositing with its residues, and no foreign solid is named. One is named only if it's favoured at the end of every dose (in unlimited growth, of the precursor's), among the elements and the incomplete set of compounds, nearly all binary, that were calculated. The face also has to hold over one atom a nm² of each of its foreign elements, even if only in whole ligands, so a solid may be favoured within a window too. Of several, the one that gains most for each of its atoms is named, though another may be more stable. Wherever growth passed those tests as self-limited, up to five cycles were also run with the precursor's dose 100 times as long, and likewise with that of any co-reactant with Al or Zn. The precursor's part of a deposit is its metal, and that co-reactant's is all the rest. Unless that part was then under 4.5 atoms a nm², or under 7.5 times the usual growth, whole runs followed with the dose 10 and 100 times as long, and one that swings gives its mean. A rise from one length to the next is steep if each usual dose's length adds over 0.15 atoms a nm², and over a quarter of the usual growth. Growth doesn't count as self-limited where that part passes 45 atoms a nm² (80 for the precursor on a metal, with a co-reactant of Si or B, or with one of Al or Zn where the precursor alone deposits under 0.15) with or after a steep rise, even if it then levels off. Where the hundredfold dose gave under 45, but over 13.5 and over 22.5 times the usual growth, a dose 1,000 times as long was run too, which counts only if its own rise is steep. All those runs start from the clean face, which a longer dose can poison sooner, so a rise can be missed. The amounts are given up to 400 °C, and not for the further runs. All four functionals put every checked deposition from a halide, a carbonyl or RuO4 too far uphill, by about half of its enthalpy's mean size, so a lack of growth, or etching, may be false even where they agree.", "doubt": "The precursor's carbon has no sink in the model's main runs, so any that stays shuts the face, and limits the growth by assumption. A lack of deposition by the precursor alone, or a window's upper end, is therefore no sign that it's stable. In the other limit, if its carbon can also become graphite with no barrier, which may be too easy, the precursor alone first goes on depositing at 325 °C in rev-vdW-DF2. Only bare C atoms and chains become graphite, so any other fragments can jam the face, and delay that by over 100 K. ", "rev-vdW-DF2": {"outcomes": {"50 to 125 °C": "no growth of CoSi, with solid SiO2 favoured", "150 to 225 °C": "no growth of CoSi, with solid SiC favoured", "250 to 475 °C": "no growth of CoSi, with solid C favoured", "500 to 650 °C": "self-limited growth, off the film's composition, with solid C favoured"}, "°C": [100, 150, 200, 250, 300, 350, 400], "Co in a cycle": [0, 0, 0, 0, 0, 0, 0.025], "Si in a cycle": [0.006, 0, 0, 0, 0, 0, 0.049], "Co from the precursor alone, with no sink for its carbon": [0, 0, 0, 0, 0, 0, 0.0052], "Co from the precursor alone, if its residues can form solids, and its carbon graphite, with no barrier": [0, 0, 0, 0, 0.067, 0.39, 1.7], "C left in broken ligands by its first dose": [12, 11, 10, 9.9, 10, 8.9, 9.2], "at_400_°C_where_the_cycles_give_no_growth": {"left_on_each_nm2": {"Si*": 14, "C2*": 5.0}, "most_limiting_step": "C2H2* → C2H2(g), in the dose and purge of SiH2I2. Its barrier on the bare face is 2.07 eV. Made ten times faster both ways, it raises the growth a few cycles later from 0.025 to 0.25, the most of 37 tried that pile up no residue. Over the last 20 of 200 more cycles the mean growth is 0.26 with that haste, and 0.025 without."}}, "r²SCAN+rVV10": {"outcomes": {"50 to 200 °C": "no growth of CoSi, with solid SiO2 favoured", "225 to 650 °C": "no growth of CoSi, with solid SiC favoured"}, "°C": [100, 150, 200, 250, 300, 350, 400], "Co in a cycle": [0, 0, 0, 0, 0, 0, 0.0071], "Si in a cycle": [0, 0.007, 0, 0, 0, 0, 0.014], "Co from the precursor alone, with no sink for its carbon": [0, 0, 0, 0, 0, 0, 0], "Co from the precursor alone, if its residues can form solids, and its carbon graphite, with no barrier": [0, 0, 0, 0, 0, 0.032, 0.021], "still_changing_in_the_last_cycle": "175 °C", "C left in broken ligands by its first dose": [12, 13, 13, 12, 10, 8.6], "at_400_°C_where_the_cycles_give_no_growth": {"left_on_each_nm2": {"Si*": 14, "C2*": 5.3, "CH2CCHCCH*": 0.08}, "most_limiting_step": "C2H2* → C2H2(g), in the dose and purge of SiH2I2. Its barrier on the bare face is 2.26 eV. Made ten times faster both ways, it raises the growth a few cycles later from 0.0071 to 0.018, the most of 30 tried that pile up no residue. Over the last 20 of 200 more cycles the mean growth is 0.018 with that haste, and 0.0071 without."}}, "optB88-vdW": {"outcomes": {"50 to 250 °C": "no growth of CoSi, with solid SiO2 favoured", "275 to 375 °C": "no growth of CoSi, with solid C favoured", "400 to 650 °C": "self-limited growth, off the film's composition, with solid C favoured"}, "°C": [100, 150, 200, 250, 300, 350, 400], "Co in a cycle": [0, 0, 0, 0, 0, 0.044, 0.17], "Si in a cycle": [0, 0, 0, 0.0089, 0.0089, 0.088, 0.35], "Co from the precursor alone, with no sink for its carbon": [0.0091, 0, 0, 0, 0, 0, 0.023], "Co from the precursor alone, if its residues can form solids, and its carbon graphite, with no barrier": [0.0091, 0, 0, 0, 0.03, 0.011, 0], "still_changing_in_the_last_cycle": "250 and 300 °C", "C left in broken ligands by its first dose": [13, 13, 14, 13, 11, 8.6, 8.5], "at_375_°C_where_the_cycles_give_no_growth": {"left_on_each_nm2": {"Si*": 13, "C2*": 4.7}, "most_limiting_step": "C2H2* → C2H2(g), in the dose and purge of SiH2I2. Its barrier on the bare face is 1.93 eV. Made ten times faster both ways, it raises the growth a few cycles later from 0.11 to 0.66, the most of 33 tried that pile up no residue. Over the last 20 of 200 more cycles the mean growth is 0.66 with that haste, and 0.11 without."}}, "RPBE": {"outcomes": {"50 to 650 °C": "no growth of CoSi"}, "°C": [100, 150, 200, 250, 300, 350, 400], "Co in a cycle": [0, 0, 0, 0, 0, 0, 0], "Si in a cycle": [0, 0, 0, 0, 0, 0, 0], "Co from the precursor alone, with no sink for its carbon": [0, 0, 0, 0, 0, 0, 0], "Co from the precursor alone, if its residues can form solids, and its carbon graphite, with no barrier": [0, 0, 0, 0, 0, 0, 0], "C left in broken ligands by its first dose": [0, 0, 0, 0, 0, 0, 0], "at_400_°C_where_the_cycles_give_no_growth": {"left_on_each_nm2": {"Si*": 13}}}, "rev-vdW-DF2, if every adsorbate crowds every other": {"50 to 75 °C": "no growth of CoSi, with solid SiO2 favoured", "100 to 650 °C": "no growth of CoSi"}, "rev-vdW-DF2, if a metal atom can join or leave the film with one halogen, as at a kink": {"50 to 125 °C": "no growth of CoSi, with solid SiO2 favoured", "150 to 225 °C": "no growth of CoSi, with solid SiC favoured", "250 to 475 °C": "no growth of CoSi, with solid C favoured", "500 to 650 °C": "self-limited growth, off the film's composition, with solid C favoured"}}, "one_simulated_cycle": {"about": "Cycle 17 of rev-vdW-DF2's simulation at 500 °C, on each nm². Only the largest amounts are given.", "doses": [{"dose": "Co(acac)3", "gases_given_off_less_taken_up": {"H2(g)": 1.7, "CO(g)": 0.9, "Co(acac)3(g)": -0.16, "CO2(g)": 0.032, "C2H2(g)": 0.0083}, "left_after_its_purge": {"Si*": 14, "C2*": 5.2}, "change_in_solids": {"CoSi2(s)": 0.16}}, {"dose": "SiH2I2", "gases_given_off_less_taken_up": {"SiH2I2(g)": -1200, "SiI2(g)": 1200, "H2(g)": 1200, "C2H2(g)": 0.73, "I(g)": 0.43, "I2(g)": 0.11}, "left_after_its_purge": {"Si*": 15, "C2*": 4.4}, "change_in_solids": {}}]}, "simulated_window_up_to_400_°C": {"rev-vdW-DF2": "none", "r²SCAN+rVV10": "none", "optB88-vdW": "none", "RPBE": "none", "agreement": "No functional has one.", "rev-vdW-DF2, if every adsorbate crowds every other": "none", "rev-vdW-DF2, if a metal atom can join or leave the film with one halogen, as at a kink": "none", "self-limited growth, without the window's other conditions": {"rev-vdW-DF2": "none", "r²SCAN+rVV10": "none", "optB88-vdW": "400 °C", "RPBE": "none"}}}